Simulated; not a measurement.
{"formula": "Y2WO6", "space_group": "P2_12_12_1", "property": "orbital make-up of the electronic states", "method": {"name": "r²SCAN, with Löwdin's projections of the states", "program": "our DFT code", "known_error": "In our tests on 61 crystals, our DFT code and VASP agreed within 0.05 eV on a centre and 1 point on a share nine times in ten, but another choice of orbitals often changes a share by 10 to 60% of itself, and typically moves a centre by 0.1 eV, or by 0.3 for an early metal's d and 0.7 for a metal's p."}, "notes": ["Our DFT code projects the states on free atoms' orbitals, made orthogonal by Löwdin's method, and our own script averages over energy, so counts and shares are approximate.", "A shell's centre is the mean energy of the middle 80% of its filled states, over all its element's atoms, and its marks are the means around their 10% and 90% points. Its count includes its share of the bonds, so a formally empty shell has one too.", "What a shell has below the lowest energy that is counted, as in the 2s bands of N, O and F, is left out, so its count can be short.", "Energies are from the valence-band top, and states are counted down to −12 eV. A shell may have gaps between its marks, so its centre is a mean and needn't be a level. Weight in a distant band can pull a mark far out, and the centre too.", "The shares of the highest filled and the lowest empty state are means over any states that are degenerate with them. Those within 0.3 eV can differ, since a flatter band nearby can outweigh that state.", "The rest of the states lies in shells that aren't named, such as most elements' outer s, or in no orbital, as between the atoms. Most metals' empty p shells aren't projected on, so their neighbours' counts and shares take in part of that weight.", "The d shell of Y is wide enough to take in part of the neighbours' states, so its weight in the filled states can be too high.", "These states are calculated without spin–orbit coupling, which would split W 5d.", "The remaining notes are on the crystal's structure and ground state.", "A real form can lie above another if it is made at high pressure or temperature. DFT can also misrank two forms, as r²SCAN puts rutile above anatase, and hcp Co above bcc.", "In a wide-gap oxide of Ti, V, Nb, Ta, Mo or W, the gap in r²SCAN is typically 0 to 15% below the measured edge of absorption, by our tests."], "structure": {"cell": {"a": 5.231, "b": 8.58, "c": 20.807}, "sites": [["Y", "4a", 0.0083, 0.2478, 0.3006], ["Y", "4a", 0.0397, 0.7447, 0.932], ["Y", "4a", 0.0426, 0.0859, 0.0652], ["Y", "4a", 0.0886, 0.1041, 0.8347], ["W", "4a", 0.0142, 0.4773, 0.811], ["W", "4a", 0.0674, 0.4812, 0.0569], ["O", "4a", 0.1228, 0.8266, 0.6331], ["O", "4a", 0.1025, 0.8171, 0.4014], ["O", "4a", 0.179, 0.6218, 0.753], ["O", "4a", 0.1786, 0.1092, 0.3804], ["O", "4a", 0.1851, 0.0456, 0.502], ["O", "4a", 0.2074, 0.4517, 0.6212], ["O", "4a", 0.2139, 0.3793, 0.5025], ["O", "4a", 0.2081, 0.1263, 0.6407], ["O", "4a", 0.2262, 0.3181, 0.7784], ["O", "4a", 0.2407, 0.3249, 0.016], ["O", "4a", 0.2279, 0.4455, 0.3711], ["O", "4a", 0.2456, 0.0283, 0.2503]], "relaxed_in": "r²SCAN", "starting_structure": "a measured one from the Crystallography Open Database"}, "values": {"filled_shells": {"Y 4d": {"electrons_per_atom": 1.1, "centre_eV": -2.61, "lower_mark_eV": -4.5, "upper_mark_eV": -0.7}, "W 5d": {"electrons_per_atom": 3.0, "centre_eV": -4.14, "lower_mark_eV": -4.7, "upper_mark_eV": -2.7}, "O 2p": {"electrons_per_atom": 4.9, "centre_eV": -2.01, "lower_mark_eV": -4.3, "upper_mark_eV": -0.4}}, "shares_within_0.3_eV_of_the_valence_band_top_percent": {"O 2p": 95, "Y 4d": 3, "W 5d": 1, "the rest": 2}, "shares_within_0.3_eV_of_the_conduction_band_bottom_percent": {"W 5d": 64, "O 2p": 23, "Y 4d": 8, "the rest": 5}, "shares_of_the_highest_filled_state_percent": {"O 2p": 96, "Y 4d": 2, "the rest": 1}, "shares_of_the_lowest_empty_state_percent": {"W 5d": 66, "O 2p": 17, "Y 4d": 13, "the rest": 4}}, "ground_state": {"method": "r²SCAN", "program": "our DFT code", "energy_above_hull_meV_per_atom": 25, "magnetic_order": "none"}, "notes_on_the_results": {"notes": ["The remaining notes are on the crystal's structure and ground state.", "The crystal lies 25 meV per atom above another structure of this formula, one from the Materials Project in space group P2/c."]}, "run_times": {"this_property": ["Our DFT code, r²SCAN single point with density of states (72 atoms, 45 k-points, 231-point k-mesh for the density of states): 9.6 min on 16 vCPUs (AMD EPYC)."]}}